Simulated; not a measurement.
{"formula": "Ta2CoRhGe2", "space_group": "Pm", "property": "orbital make-up of the electronic states", "method": {"name": "r²SCAN, with Löwdin's projections of the states", "program": "our DFT code", "known_error": "In our tests on 61 crystals, our DFT code and VASP agreed within 0.05 eV on a centre and 1 point on a share nine times in ten, but another choice of orbitals often changes a share by 10 to 60% of itself, and typically moves a centre by 0.1 eV, or by 0.3 for an early metal's d and 0.7 for a metal's p."}, "notes": ["Our DFT code projects the states on free atoms' orbitals, made orthogonal by Löwdin's method, and our own script averages over energy, so counts and shares are approximate.", "A shell's centre is the mean energy of the middle 80% of its filled states, over all its element's atoms, and its marks are the means around their 10% and 90% points. Its count includes its share of the bonds, so a formally empty shell has one too.", "Energies are from the valence-band top, and states are counted down to −12 eV, or −17 for Ta 5d, Ge 4s and Ge 4p. A shell may have gaps between its marks, so its centre is a mean and needn't be a level. Weight in a distant band can pull a mark far out, and the centre too.", "The shares of the highest filled and the lowest empty state are means over any states that are degenerate with them. Those within 0.3 eV can differ, since a flatter band nearby can outweigh that state.", "The rest of the states lies in shells that aren't named, such as most elements' outer s, or in no orbital, as between the atoms. Most metals' empty p shells aren't projected on, so their neighbours' counts and shares take in part of that weight.", "These states are calculated without spin–orbit coupling, which would split Ta 5d.", "The remaining notes are on the crystal's structure and ground state.", "r²SCAN puts the magnetic metals Cr, Fe and Co too low in energy beside many of their compounds, so one that has been made can seem unstable, most of all where that element is among its competing phases.", "In an intermetallic compound, boride, carbide or silicide of a transition metal, the gap in r²SCAN can be too wide as well as too narrow."], "values": {"filled_shells": {"Ta 5d": {"electrons_per_atom": 3.9, "centre_eV": -2.3, "lower_mark_eV": -5.8, "upper_mark_eV": -0.5}, "Co 3d": {"electrons_per_atom": 7.9, "centre_eV": -1.86, "lower_mark_eV": -3.4, "upper_mark_eV": -0.7}, "Rh 4d": {"electrons_per_atom": 8.2, "centre_eV": -3.28, "lower_mark_eV": -4.9, "upper_mark_eV": -1.5}, "Ge 4s": {"electrons_per_atom": 1.4, "centre_eV": -9.0, "lower_mark_eV": -10.0, "upper_mark_eV": -4.8}, "Ge 4p": {"electrons_per_atom": 3.1, "centre_eV": -3.07, "lower_mark_eV": -5.3, "upper_mark_eV": -0.6}}, "shares_within_0.3_eV_of_the_valence_band_top_percent": {"Ta 5d": 41, "Co 3d": 26, "Ge 4p": 21, "Rh 4d": 8, "the rest": 5}, "shares_within_0.3_eV_of_the_conduction_band_bottom_percent": {"Ta 5d": 41, "Co 3d": 35, "Ge 4p": 13, "Rh 4d": 9, "the rest": 2}, "shares_of_the_highest_filled_state_percent": {"Ta 5d": 49, "Co 3d": 26, "Ge 4p": 13, "Rh 4d": 8, "the rest": 5}, "shares_of_the_lowest_empty_state_percent": {"Co 3d": 42, "Ta 5d": 34, "Ge 4p": 13, "Rh 4d": 11, "the rest": 1}}, "structure": {"cell": {"a": 7.121, "b": 4.094, "c": 13.613, "beta": 99.74}, "sites": [["Ta", "1a", 0, 0, 0], ["Ta", "1a", 0.2398, 0, 0.7486], ["Ta", "1a", 0.4867, 0, 0.4862], ["Ta", "1a", 0.7514, 0, 0.2478], ["Ta", "1b", 0.2324, 0.5, 0.2454], ["Ta", "1b", 0.4775, 0.5, 0.9923], ["Ta", "1b", 0.7373, 0.5, 0.7437], ["Ta", "1b", 0.9874, 0.5, 0.4866], ["Co", "1a", 0.0545, 0, 0.1844], ["Co", "1a", 0.299, 0, 0.9328], ["Co", "1a", 0.803, 0, 0.4283], ["Co", "1b", 0.2995, 0.5, 0.427], ["Rh", "1a", 0.5489, 0, 0.6787], ["Rh", "1b", 0.0507, 0.5, 0.6802], ["Rh", "1b", 0.5528, 0.5, 0.1827], ["Rh", "1b", 0.8023, 0.5, 0.934], ["Ge", "1a", 0.1166, 0, 0.3686], ["Ge", "1a", 0.3584, 0, 0.1188], ["Ge", "1a", 0.6058, 0, 0.8716], ["Ge", "1a", 0.8611, 0, 0.6097], ["Ge", "1b", 0.1192, 0.5, 0.8719], ["Ge", "1b", 0.359, 0.5, 0.6092], ["Ge", "1b", 0.6153, 0.5, 0.3718], ["Ge", "1b", 0.8732, 0.5, 0.1234]], "relaxed_in": "r²SCAN", "starting_structure": "a calculated one from the Open Quantum Materials Database"}, "ground_state": {"method": "r²SCAN", "program": "our DFT code", "energy_above_hull_meV_per_atom": 19, "magnetic_order": "none"}, "run_times": {"this_property": ["Our DFT code, r²SCAN single point with density of states (24 atoms, 72 k-points, 560-point k-mesh for the density of states): 2.3 min on 16 vCPUs (AMD EPYC)."]}}